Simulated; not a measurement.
{"formula": "Mg8PtAu2", "space_group": "C2/m", "property": "relaxed structure and formation energy", "method": {"name": "r²SCAN", "program": "dft", "known_error": "On alloys and other crystals with few anions or none in our tests, it missed measured formation enthalpies by 0.05 eV per atom and volumes by 1.5% on average. Its competing phases and elements may have used any of our builds. Put on one zero, their energies agreed within 0.13 meV per atom in nine of ten, but about one magnetic run in fifty ended in another state."}, "notes": ["A learned potential took the relaxation's first steps, and DFT finished it. No distortion of lower symmetry was looked for, except any that an order of spins or orbitals brings, so the crystal may be unstable against one.", "The values with spin–orbit coupling rest on a further run, with no atom moved. All the others leave it out.", "The hull is built from a list of measured and predicted phases of these elements, in the same method. Most of those were relaxed by a learned potential and then loosely by DFT, which in a few left the potential's cell as it was.", "In our tests the cohesive energies of 22 transition metals missed by 0.4 eV per atom on average, and a compound carries its elements' errors in proportion.", "The states at the Fermi level are averaged over about 0.1 eV.", "A label such as Mg1 counts that element's sites, in the structure's order.", "The formation energy is relative to hcp Mg, fcc Pt and fcc Au.", "Our list of phases has no other structure of this formula, so none was compared."], "values": {"formation_energy_eV_per_atom": -0.497, "energy_above_hull_meV_per_atom": 26, "cohesive_energy_eV_per_atom": 2.88, "band_gap_eV": 0.0, "states_at_fermi_level_per_eV_per_atom": 0.33, "unenhanced_sommerfeld_coefficient_mJ_per_K2_per_mol_of_atoms": 0.78, "density_g_per_cm3": 6.17, "volume_Å3_per_atom": 19.18, "magnetic_order": "none", "formation_energy_with_spin_orbit_eV_per_atom": -0.502, "band_gap_with_spin_orbit_eV": 0.0, "states_at_fermi_level_with_spin_orbit_per_eV_per_atom": 0.34, "dimensions_of_bonding": 3, "is_polar": false, "nearest_neighbours_Å": {"Mg–Pt": 2.66, "Mg–Au": 2.74}, "neighbours": {"Mg1": "1 Pt at 2.66 Å, 2 Au at 2.77 Å and 6 Mg (2 at 2.96, 2 at 3.03 and 2 at 3.05 Å)", "Mg2": "1 Pt at 2.69 Å, 3 Au (1 at 2.74 and 2 at 2.90 Å) and 8 Mg at 3.03 to 3.36 Å", "Mg3": "3 Au (1 at 2.75 and 2 at 2.98 Å) and 8 Mg at 3.03 to 3.21 Å", "Mg4": "2 Au at 2.76 and 3.38 Å, 2 Pt at 2.77 Å and 8 Mg at 2.96 to 3.51 Å", "Pt": "8 Mg (2 at 2.66, 2 at 2.69 and 4 at 2.77 Å) [distorted cube]", "Au": "10 Mg (9 at 2.74 to 2.98 and 1 at 3.38 Å)"}, "lowest_mixture_of_other_formulas": [{"formula": "Mg3Pt", "space_group": "P6_3cm", "share_of_atoms": 0.364, "formation_energy_eV_per_atom": -0.62, "structure_is_from": "the Materials Project"}, {"formula": "Mg3Au", "space_group": "P-3c1", "share_of_atoms": 0.364, "formation_energy_eV_per_atom": -0.434, "structure_is_from": "the Materials Project"}, {"formula": "Mg2Au", "space_group": "Pnma", "share_of_atoms": 0.273, "formation_energy_eV_per_atom": -0.512}], "energy_above_that_mixture_meV_per_atom": 26}, "structure": {"cell": {"a": 15.325, "b": 4.571, "c": 6.531, "beta": 112.76}, "sites": [["Mg", "4i", 0.1026, 0, 0.4351], ["Mg", "4i", 0.163, 0, 0.9348], ["Mg", "4i", 0.3107, 0, 0.7329], ["Mg", "4i", 0.4785, 0, 0.2158], ["Pt", "2a", 0, 0, 0], ["Au", "4i", 0.3208, 0, 0.3216]], "relaxed_in": "r²SCAN", "before_relaxation": {"source": "a calculated one from the Alexandria database", "space_group": "C2/m", "cell": {"a": 15.31, "b": 4.584, "c": 6.689, "beta": 113.25}, "sites": [["Mg", "4i", 0.1016, 0, 0.4333], ["Mg", "4i", 0.1638, 0, 0.932], ["Mg", "4i", 0.3131, 0, 0.736], ["Mg", "4i", 0.4777, 0, 0.2142], ["Pt", "2a", 0, 0, 0], ["Au", "4i", 0.3201, 0, 0.3255]]}}, "notes_on_the_results": {"notes": ["No moments survive from a start with parallel spins."]}, "run_times": {"relaxation_and_ground_state": ["The learned potential PET-MAD, first guess at the structure, which DFT may not use (11 atoms): 11 s on 4 vCPUs (AMD EPYC).", "r²SCAN single point, 2 runs (11 atoms): 7 s (48 k-points, spin-polarised) and 8 s (160 k-points, light settings) on 4 vCPUs (AMD EPYC).", "r²SCAN single point, 2 runs (11 atoms): 8 s (160 k-points, spin-polarised, light settings) and 9 s (480 k-points) on 16 vCPUs (Intel Xeon).", "r²SCAN relaxation, 2 runs (11 atoms): 11 s (200 k-points, 5 steps) and 28 s (480 k-points, 4 steps) on 16 vCPUs (Intel Xeon).", "r²SCAN single point with band energies (11 atoms, 243 k-points, bands at 296 k-points): 7 s on 16 vCPUs (AMD EPYC).", "r²SCAN single point with density of states (11 atoms, 135 k-points, 1,080-point k-mesh for the density of states): 5 s on 16 vCPUs (AMD EPYC).", "r²SCAN+SOC single point with density of states (11 atoms, 135 k-points, 1,080-point k-mesh for the density of states): 44 s on 16 vCPUs (Intel Xeon).", "Together these used 32 vCPU-minutes."]}}